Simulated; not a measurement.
{"formula": "BaPdO3", "space_group": "R-3m", "property": "refractive index and optical absorption", "method": {"name": "r²SCAN by independent particles, moved to HSE06's gap, without excitons, local fields, phonons or spin–orbit coupling", "program": "dft", "known_error": "In our tests on 54 crystals with direct gaps over 1.2 eV, it missed the refractive index measured below the gap by 3% on average, while Abbe numbers were about a quarter too high, and absorption near the edge was often only half the measured."}, "notes": ["The onsets share the error of HSE06's gap. We have no test on such crystals, and in our tests on nine compounds of Pd, Pt or Ir without moments, none an oxide, fluoride or chloride, HSE06 missed the measured gap by 0.3 eV on average, either way.", "Coordinates of k are in the reciprocal axes of the conventional cell."], "caution": "Some of these results are doubtful; see the notes after them.", "structure": {"cell": {"a": 5.758, "c": 22.634}, "sites": [["Ba", "3a", 0, 0, 0], ["Ba", "6c", 0, 0, 0.2289], ["Pd", "3b", 0, 0, 0.5], ["Pd", "6c", 0, 0, 0.3833], ["O", "9e", 0.5, 0, 0], ["O", "18h", 0.1511, 0.8489, 0.5592]], "relaxed_in": "r²SCAN", "starting_structure": "a calculated one from the Alexandria database"}, "values": {"refractive_index_at_long_wavelengths": 2.53, "electronic_permittivity": 6.42, "refractive_index_at_589_nm": 2.86, "refractive_index_at_589_nm_by_polarisation": {"across c": 2.8, "along c": 2.96}, "birefringence_at_long_wavelengths": 0.198, "birefringence_at_589_nm": 0.157, "abbe_number": null, "onset_of_direct_absorption_at_1_per_μm_eV": 2.27, "onset_above_band_gap_eV": 0.29, "onset_of_direct_absorption_at_10_per_μm_eV": 2.54, "direct_absorption_at_589_nm_per_μm": 0, "efficiency_of_an_ideal_solar_cell_0.5_μm_thick_by_direct_absorption_percent": 14.5}, "ground_state": {"method": "r²SCAN", "program": "dft", "energy_above_hull_meV_per_atom": 57, "magnetic_order": "none"}, "notes_on_the_results": {"notes": ["Every transition is moved up by 1.31 eV, which makes the least direct gap 2.24 eV, as in HSE06. The band gap in HSE06 is 1.98 eV, and without phonons nothing is absorbed between the two.", "The transition across r²SCAN's least direct gap, at the zone-boundary point k = (0, 0, 1.5), is weak: its Kane energy 2|p|²/m is 0.02 eV, as a mean over polarisations (0.02 across c and 0.01 along c). Several states lie at each end, and the Kane energy is summed over those at one end. The first transition at that point whose mean Kane energy is 1 eV or more lies 2.36 eV higher.", "The polarisations' onsets lie close together: their spread, from where one reaches 1 per μm to where all do, is 0.08 eV.", "Up to 9 eV, the mean ε₂, smoothed by 0.1 eV, has 5 peaks, of which the lowest in energy and the most prominent are 3.5 at 2.6 eV, 6.7 at 3.9 eV, 10 at 5.0 eV and 8.8 at 5.6 eV.", "The mean index rises by 0.5802 from 656 to 486 nm, for an Abbe number of 3.2, which doesn't count, since the crystal absorbs at or near those wavelengths.", "Sunlight (AM1.5G) offers 15.1 mA/cm² above the band gap of 1.98 eV, of which a film 500 nm thick on a mirror, with no reflection at its front, absorbs 9.5 by direct transitions. With only the radiative loss of a perfect absorber with that gap, a film's efficiency would be 14.5%. That is as uncertain as the absorption near the edge.", "The shift exceeds the gap that it corrects, so the strength of the absorption near the edge is uncertain.", "The remaining notes are on the crystal's structure and ground state.", "The crystal lies 57 meV per atom above another structure of this formula, one built by analogy with a form of BaMnO₃, in space group P6_3cm.", "In our tests on compounds of Rh, Ir, Pd, Pt or Au with oxygen or a halogen, so narrow a gap in r²SCAN was typically 45 to 65% narrower than HSE06's, which may itself be too wide."]}, "run_times": {"this_property": ["HSE06 single point with band energies (15 atoms, 108 k-points, bands at 3 k-points): 80 s on 16 vCPUs (Intel Xeon).", "r²SCAN single point with independent-particle optics (15 atoms, 196 k-points, 146 bands, k·p interpolation between the k-points): 2.0 min on 4 vCPUs (Intel Xeon).", "r²SCAN single point with independent-particle optics (15 atoms, 196 k-points, 1 k-point for the optics, 50 empty bands): 47 s on 4 vCPUs (Intel Xeon).", "Together these used 33 vCPU-minutes."]}}